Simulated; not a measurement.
{"series": "dissociative adsorption, as the site changes (reaction: Zn(CH₃)₂(g) → ZnCH₃* + CH₃*; crystal: InP; face: (110); cover of the other sites: none)", "what_changes": "the site", "about": "These values are gathered from the members' own records, and the series may have further members that aren't given here. A pair of members is compared in the methods that have both. The methods disagree on it if two put it in opposite orders, each by more than any stated margin, and it's otherwise too close to tell if one is within that margin. Signs are counted likewise. A percentage is null where the mean size is within the margin. Agreement between methods doesn't show that they're right.", "quantities": [{"quantity": "the adsorption energy, in eV", "methods_and_checks": ["Plane-wave PAW DFT on slabs in the DFT code, with no zero-point terms. A learned potential proposed the structures, r²SCAN+rVV10 converged them, and any other method is a single point on those. This sort of step missed our check against measurements. Against 3 measured activation energies of hydrides' and HCl's sticking on Si(001) and Ge(001), with zero-point terms added and the lowest of our mechanisms for each, r²SCAN+rVV10 was off by 0.33 eV on average (98% of their mean size), and too low in each. On the same structures the error was 0.26 eV (77%) in HSE06-D3(BJ), 0.21 eV (62%) in rev-vdW-DF2, 0.19 eV (57%) in RPBE. An apparent activation energy of sticking is only a rough measure of the saddle's energy from the gas. RPBE has no dispersion term, so can put a state that dispersion binds, as it does a large adsorbed molecule, far too high. The methods' agreement is therefore also counted without it."], "members": [{"member": "at two bonded surface atoms (bare In and bare P)", "r²SCAN+rVV10": -0.99, "HSE06-D3(BJ)": -1.05, "rev-vdW-DF2": -0.62, "RPBE": 0.32, "ωB97M-V": -0.95}, {"member": "at two top atoms that face each other across a trough (bare In and bare P)", "r²SCAN+rVV10": -0.99, "HSE06-D3(BJ)": -1.05, "rev-vdW-DF2": -0.63, "RPBE": 0.31, "ωB97M-V": -0.96}], "agreement": {"margin": 0.03, "all methods but RPBE": {"on_each_member's_sign": {"agree": 2, "disagree": 0}, "on_each_pair's_order": {"agree": 0, "disagree": 0, "too_close_to_tell": 1}}, "all methods": {"on_each_member's_sign": {"agree": 0, "disagree": 2}, "on_each_pair's_order": {"agree": 0, "disagree": 0, "too_close_to_tell": 1}}, "HSE06-D3(BJ) against r²SCAN+rVV10": {"on_each_member's_sign": {"agree": 2, "disagree": 0}, "on_each_pair's_order": {"agree": 0, "disagree": 0, "too_close_to_tell": 1}, "mean_difference": -0.06, "mean_absolute_difference_as_percent_of_the_mean_size": 6.1, "mean_absolute_difference_in_changes_between_members_as_percent_of_their_mean_size": null}, "rev-vdW-DF2 against r²SCAN+rVV10": {"on_each_member's_sign": {"agree": 2, "disagree": 0}, "on_each_pair's_order": {"agree": 0, "disagree": 0, "too_close_to_tell": 1}, "mean_difference": 0.365, "mean_absolute_difference_as_percent_of_the_mean_size": 36.9, "mean_absolute_difference_in_changes_between_members_as_percent_of_their_mean_size": null}, "ωB97M-V against r²SCAN+rVV10": {"on_each_member's_sign": {"agree": 2, "disagree": 0}, "on_each_pair's_order": {"agree": 0, "disagree": 0, "too_close_to_tell": 1}, "mean_difference": 0.035, "mean_absolute_difference_as_percent_of_the_mean_size": 3.5, "mean_absolute_difference_in_changes_between_members_as_percent_of_their_mean_size": null}, "RPBE against r²SCAN+rVV10": {"on_each_member's_sign": {"agree": 0, "disagree": 2}, "on_each_pair's_order": {"agree": 0, "disagree": 0, "too_close_to_tell": 1}, "mean_difference": 1.31, "mean_absolute_difference_as_percent_of_the_mean_size": 131.8, "mean_absolute_difference_in_changes_between_members_as_percent_of_their_mean_size": null}}}, {"quantity": "the reaction energy, in eV", "methods_and_checks": ["Plane-wave PAW DFT on slabs in the DFT code, with no zero-point terms. A learned potential proposed the structures, r²SCAN+rVV10 converged them, and any other method is a single point on those. This sort of step missed our check against measurements. Against 3 measured activation energies of hydrides' and HCl's sticking on Si(001) and Ge(001), with zero-point terms added and the lowest of our mechanisms for each, r²SCAN+rVV10 was off by 0.33 eV on average (98% of their mean size), and too low in each. On the same structures the error was 0.26 eV (77%) in HSE06-D3(BJ), 0.21 eV (62%) in rev-vdW-DF2, 0.19 eV (57%) in RPBE. An apparent activation energy of sticking is only a rough measure of the saddle's energy from the gas. RPBE has no dispersion term, so can put a state that dispersion binds, as it does a large adsorbed molecule, far too high. The methods' agreement is therefore also counted without it."], "members": [{"member": "at two bonded surface atoms (bare In and bare P)", "r²SCAN+rVV10": -1.33, "HSE06-D3(BJ)": -1.48, "rev-vdW-DF2": -1.08, "RPBE": -0.36, "ωB97M-V": -1.36}, {"member": "at two top atoms that face each other across a trough (bare In and bare P)", "note": "In RPBE another of its products lies lower.", "r²SCAN+rVV10": -1.05, "HSE06-D3(BJ)": -1.15, "rev-vdW-DF2": -0.78, "RPBE": 0.04, "ωB97M-V": -1.04}], "agreement": {"margin": 0.03, "all methods but RPBE": {"on_each_member's_sign": {"agree": 2, "disagree": 0}, "on_each_pair's_order": {"agree": 1, "disagree": 0}}, "all methods": {"on_each_member's_sign": {"agree": 1, "disagree": 1}, "on_each_pair's_order": {"agree": 1, "disagree": 0}}, "HSE06-D3(BJ) against r²SCAN+rVV10": {"on_each_member's_sign": {"agree": 2, "disagree": 0}, "on_each_pair's_order": {"agree": 1, "disagree": 0}, "mean_difference": -0.125, "mean_absolute_difference_as_percent_of_the_mean_size": 10.5, "mean_absolute_difference_in_changes_between_members_as_percent_of_their_mean_size": 17.9}, "rev-vdW-DF2 against r²SCAN+rVV10": {"on_each_member's_sign": {"agree": 2, "disagree": 0}, "on_each_pair's_order": {"agree": 1, "disagree": 0}, "mean_difference": 0.26, "mean_absolute_difference_as_percent_of_the_mean_size": 21.8, "mean_absolute_difference_in_changes_between_members_as_percent_of_their_mean_size": 7.1}, "ωB97M-V against r²SCAN+rVV10": {"on_each_member's_sign": {"agree": 2, "disagree": 0}, "on_each_pair's_order": {"agree": 1, "disagree": 0}, "mean_difference": -0.01, "mean_absolute_difference_as_percent_of_the_mean_size": 1.7, "mean_absolute_difference_in_changes_between_members_as_percent_of_their_mean_size": 14.3}, "RPBE against r²SCAN+rVV10": {"on_each_member's_sign": {"agree": 1, "disagree": 1}, "on_each_pair's_order": {"agree": 1, "disagree": 0}, "mean_difference": 1.03, "mean_absolute_difference_as_percent_of_the_mean_size": 86.6, "mean_absolute_difference_in_changes_between_members_as_percent_of_their_mean_size": 42.9}}}]}